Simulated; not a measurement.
{"formula": "Sn3VBr8", "space_group": "R-3m", "property": "altermagnetism and spin splitting", "method": {"name": "r²SCAN+U+rVV10 (U = 1 eV on V)", "program": "dft", "known_error": "Its classing of a given order agreed with a second analysis for all 137 antiferromagnets in our tests, so it is as sure as the calculated order and structure."}, "notes": ["The values leave out spin–orbit coupling.", "The remaining notes are on the crystal's structure and ground state.", "In our tests on five chlorides and bromides, the gap in r²SCAN with a U was up to 1.5 eV too narrow.", "r²SCAN+U+rVV10 can choose the wrong magnetic order, or give one to a crystal that really has none."], "values": {"is_altermagnet": false, "largest_spin_moment_within_a_sphere_μB": 2.61}, "structure": {"cell": {"a": 8.4, "c": 18.975}, "sites": [["Sn", "9d", 0.5, 0, 0.5], ["V", "3b", 0, 0, 0.5], ["Br", "6c", 0, 0, 0.2562], ["Br", "18h", 0.1505, 0.8495, 0.5825]], "relaxed_in": "r²SCAN+U+rVV10 (U = 1 eV on V)", "starting_structure": "a calculated one from the Alexandria database"}, "ground_state": {"method": "r²SCAN+U+rVV10", "program": "dft", "energy_above_hull_meV_per_atom": 57, "magnetic_order": "antiferromagnetic"}, "notes_on_the_results": {"notes": ["In the calculated order, spins are opposed in 2/3 of the V–V pairs at 7.97 Å and in 2/3 at 8.40 Å. The real crystal's pattern can be another.", "It isn't an altermagnet, since a translation takes one spin's atoms to the other's, which makes the two spins' bands the same at every k-point. None of the orders that were searched is one.", "The remaining notes are on the crystal's structure and ground state.", "The spins lie 8.0 Å or more apart and hardly couple, so they would be paramagnetic at all but the lowest temperatures."]}}